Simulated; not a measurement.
{"material": "amorphous C₇₅B₂₅ at 3.028 g/cm³", "nominal_atomic_percent": {"B": 25.0, "C": 75.0}, "how_its_cells_were_made": "Learned potentials (NEPs) cooled 6 melts of about 100 atoms (starting temperature 4900 to 5100 K) at 11 to 180 K/ps, at the stated density. Of several coolings of each, the amorphous one of lowest energy was annealed by the learned potential PET-MAD. The amorphous ones were 6 from NEP89. VASP, in r²SCAN+rVV10 without spin, then relaxed each glass's atoms at 0 K. Springs hindered gas molecules from forming while it was hot. The density is an input. So fast a quench leaves far more dangling bonds than a real film has, and the composition may really crystallise or unmix.", "cell": "Number 6 of 6. One cell's values scatter about the glass's.", "atoms_in_the_cell": {"B": 26, "C": 77}, "structure": {"method": "A learned potential's quench, last relaxed in r²SCAN+rVV10 by our DFT code.", "cubic_cell_side_angstrom": 8.712, "positions_angstrom": {"B": [[0.89, 1.29, 8.34], [6.83, 0.19, 5.47], [6.27, 4.82, 6.96], [5.69, 2.14, 8.69], [0.46, 8.18, 0.32], [7.03, 0.56, 2.18], [5.23, 6.23, 5.64], [5.29, 8.26, 8.57], [3.51, 1.41, 8.04], [1.27, 2.6, 1.4], [1.15, 3.1, 6.45], [5.71, 3.71, 1.39], [2.73, 0.71, 3.78], [3.17, 2.99, 5.31], [0.52, 5.13, 2.91], [1.8, 0.72, 6.37], [5.24, 1.44, 3.92], [5.91, 3.17, 5.42], [7.18, 7.81, 3.18], [2.81, 4.3, 3.44], [4.42, 6.5, 3.2], [3.96, 5.34, 1.19], [0.92, 0.16, 2.2], [2.06, 3.85, 7.71], [6.23, 8.0, 1.43], [4.19, 8.29, 5.99]], "C": [[7.83, 1.64, 1.41], [0.32, 3.81, 0.78], [5.8, 5.9, 2.84], [8.27, 3.4, 6.3], [3.86, 1.83, 1.83], [5.83, 5.72, 8.27], [3.82, 6.81, 1.64], [7.74, 4.31, 7.43], [7.33, 2.52, 2.68], [4.25, 6.95, 6.73], [2.54, 7.16, 2.13], [4.39, 5.1, 5.0], [8.14, 4.69, 1.78], [7.95, 6.5, 6.28], [5.05, 4.7, 0.37], [5.07, 3.82, 6.83], [2.09, 5.07, 1.24], [4.54, 8.07, 1.31], [8.11, 1.96, 6.4], [6.11, 8.15, 4.3], [6.68, 5.81, 5.74], [1.43, 1.49, 4.27], [5.51, 1.66, 5.47], [0.31, 0.5, 4.51], [3.83, 3.16, 3.94], [7.94, 1.36, 5.06], [0.51, 1.21, 1.15], [0.75, 8.38, 5.72], [7.93, 8.55, 7.86], [0.38, 6.73, 0.99], [7.44, 3.57, 5.02], [2.98, 6.22, 7.08], [4.71, 3.47, 8.21], [6.89, 7.81, 8.59], [8.5, 5.53, 4.18], [8.07, 1.36, 7.71], [6.7, 6.65, 2.12], [6.96, 3.91, 2.27], [8.05, 8.03, 6.42], [2.99, 4.2, 1.81], [4.78, 7.79, 4.1], [5.14, 0.75, 6.43], [7.98, 3.49, 8.59], [8.22, 5.79, 7.59], [7.3, 2.21, 0.08], [6.09, 1.72, 2.72], [5.01, 0.93, 7.92], [1.31, 4.68, 0.1], [3.38, 8.2, 4.68], [6.2, 4.64, 3.4], [3.32, 2.9, 8.4], [1.94, 6.81, 7.84], [1.46, 6.19, 1.96], [5.1, 6.91, 7.89], [1.34, 7.09, 5.22], [2.88, 4.86, 6.91], [3.82, 1.78, 3.41], [2.43, 8.56, 2.28], [7.17, 6.29, 8.61], [8.01, 2.54, 4.05], [1.79, 8.07, 8.27], [3.32, 5.72, 4.09], [2.87, 2.83, 1.21], [0.8, 5.99, 8.35], [8.52, 8.56, 3.21], [1.97, 2.06, 5.59], [0.27, 6.2, 5.24], [1.31, 3.89, 3.4], [5.11, 3.97, 4.26], [2.59, 6.92, 4.67], [3.61, 0.39, 1.63], [3.81, 4.22, 6.06], [2.24, 0.64, 7.81], [5.23, 2.27, 1.61], [7.77, 6.05, 1.25], [0.77, 2.68, 3.69], [7.21, 4.97, 4.55]]}}, "density": {"method": "It's an input.", "g_per_cm3": 3.03}, "pressure": {"method": "The static pressure at that density, in r²SCAN+rVV10 by our DFT code.", "known_error": "It was within 1.5 GPa of VASP's in 19 films. It depends on the quench, and isn't a prediction of a deposited film's stress.", "caution": "Some of these results are doubtful; see the notes after them.", "gpa": 19.9, "notes_on_the_results": {"caution": ["At this density the quenched network is strongly compressed, so the values below aren't those of a film that is free of stress."]}}, "thermal_conductivity": {"method": "Calculated by the harmonic theory of Allen and Feldman, in r²SCAN+rVV10 without spin, by our plane-wave PAW DFT code. That relaxed the cell's atoms again at its volume, to 0.003 eV/Å, and found its force constants by perturbation theory, at 500 eV and the k-point (¼, ¼, ¼). They were interpolated to 4×4×4 wavevectors. The long-ranged forces of the Born charges are left out in this cell, where the filled and empty levels at that k-point, which may be a defect's, lie within 0.5 eV, and the levels there are smeared by 0.05 eV. A mode's diffusivity sums its couplings to the others by the heat flux, and we gave that sum's delta function a Gaussian's standard deviation of 2.7 meV, which is four spacings of the lower half of the modes. The modes have Bose–Einstein statistics, and the structure is frozen at every temperature. Anharmonicity, the long free paths of sound waves, any electrons' heat and a film's interfaces are left out.", "known_error": "It failed its check, and can read far too low. For 17 films of silicon nitride, silicon and carbon at room temperature, it gave a median 0.7 of the measured value, and 0.4 to 1.0 for eight in ten. It told them apart no better than one constant does. Hydrogenated silicon came out at a third of the measured value, and a bulk diamond-like carbon at under a tenth. Three carbon films read 0.8 to 1.5 at room temperature, and 0.4 to 0.9 at 100 K.", "cautions": ["Some of these results are doubtful; see the notes after them."], "at_300_k_w_per_m_k": 2.11, "along_x_y_and_z_at_300_k_w_per_m_k": [2.21, 2.32, 1.81], "by_temperature_w_per_m_k": {"100 K": 0.45, "150 K": 0.889, "200 K": 1.35, "250 K": 1.76, "300 K": 2.11, "400 K": 2.63, "500 K": 2.97, "600 K": 3.19}, "notes_on_the_results": {"cautions": ["In this cell, halving or doubling the Gaussian changes the value at 300 K by 12%.", "In this cell, halving or doubling the Gaussian changes the value at 100 K by 40%."]}}, "run_times": ["r²SCAN+rVV10 relaxation, perturbation theory and Allen–Feldman sums in our DFT code (103 atoms): 285 s on 16 vCPUs (AMD EPYC)."]}